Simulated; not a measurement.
{"formula": "Sr3Ce2ZrN6", "space_group": "C2/m", "property": "electric field gradients and quadrupole couplings", "method": {"name": "r²SCAN", "program": "dft", "known_error": "In our tests on 74 crystals, 83 quadrupole couplings of various elements lay typically 10% from the measured ones, and within 25% four times in five, though small ones can be far off."}, "notes": ["The gradients are for atoms at rest. Vzz is the tensor's principal value of largest size. A coupling is the size of eQVzz/h, for the isotope's tabulated quadrupole moment Q (Stone, IAEA, INDC(NDS)-0833, 2021). A site's number counts its element's sites in the structure's order.", "Spin–orbit coupling is left out, which can move the gradients at and beside Ce. In our tests it moved some heavy elements' by next to nothing, and Bi's in Bi₂Se₃ by over half.", "The remaining notes are on the crystal's structure and ground state.", "The gap in r²SCAN is typically 20 to 30% too narrow, by our tests."], "values": {"sites": {"Sr1": {"Vzz_1e21_V_per_m2": -8.65, "asymmetry": 0.27, "isotope": "87Sr", "quadrupole_coupling_size_MHz": 63.8, "highest_NQR_line_MHz": 10.6}, "Sr2": {"Vzz_1e21_V_per_m2": -7.98, "asymmetry": 0.07, "isotope": "87Sr", "quadrupole_coupling_size_MHz": 58.9, "highest_NQR_line_MHz": 9.81}, "Ce": {"Vzz_1e21_V_per_m2": 18.6, "asymmetry": 0.01}, "Zr": {"Vzz_1e21_V_per_m2": 3.36, "asymmetry": 0.05, "isotope": "91Zr", "quadrupole_coupling_size_MHz": 14.3, "highest_NQR_line_MHz": 4.29}, "N1": {"Vzz_1e21_V_per_m2": 0.79, "asymmetry": 0.73, "Vzz_axis": "at 28° to its shortest bond (to Zr)", "isotope": "14N", "quadrupole_coupling_size_MHz": 0.39, "highest_NQR_line_MHz": 0.363}, "N2": {"Vzz_1e21_V_per_m2": 0.91, "asymmetry": 0.71, "Vzz_axis": "at 32° to its shortest bond (to Zr)", "isotope": "14N", "quadrupole_coupling_size_MHz": 0.451, "highest_NQR_line_MHz": 0.418}}}, "structure": {"cell": {"a": 6.145, "b": 10.646, "c": 6.297, "beta": 108.96}, "sites": [["Sr", "2a", 0, 0, 0], ["Sr", "4g", 0, 0.3362, 0], ["Ce", "4h", 0, 0.1669, 0.5], ["Zr", "2d", 0, 0.5, 0.5], ["N", "4i", 0.249, 0, 0.7042], ["N", "8j", 0.2277, 0.3405, 0.7048]], "relaxed_in": "r²SCAN", "starting_structure": "a calculated one from the Alexandria database"}, "ground_state": {"method": "r²SCAN", "program": "dft", "energy_above_hull_meV_per_atom": 9, "magnetic_order": "none"}, "notes_on_the_results": {"notes": ["By Löwdin's projections, N1's p orbital along the axis of Vzz holds 1.38 electrons, and the two across it 1.38 each on average; N2's p orbital along the axis of Vzz holds 1.37 electrons, and the two across it 1.38 each on average. These counts move charge from anions to cations, so they compare only between sites with like neighbours, and to about 0.03 electron. In our tests an imbalance of under 0.2 electron followed the gradient poorly."]}, "run_times": {"this_property": ["r²SCAN single point with electric field gradients (12 atoms, 200 k-points): 40 s on 4 vCPUs (AMD EPYC).", "r²SCAN single point (12 atoms, 200 k-points): 49 s on 4 vCPUs (Intel Xeon).", "Together these used 5.9 vCPU-minutes."]}}